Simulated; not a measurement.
{"formula": "In2AlSb3", "space_group": "I-4m2", "property": "point defect", "of": {"defect": "In on Al's site"}, "method": {"name": "r²SCAN+rVV10 supercell at one k-point, searched from several starting structures in PBEsol, corrected for its size, and set against HSE06's band edges", "program": "VASP 6.6.1, with our DFT code for the band edges and the permittivity, and pydefect 0.10.1 for the correction", "known_error": "This sort of defect wasn't checked systematically, but donors' levels deeper than 0.1 eV were 0.4 eV from measured ones on average, and anion vacancies' 0.6 eV; formation energies were 0.5 eV off for Schottky and Frenkel pairs, nearly all in halides, and a like calculation of neutral oxygen vacancies was 0.8 eV off."}, "notes": ["Charges from +2 to −2 were calculated, in a supercell of 54 atoms whose images lie 13.6 Å apart. There, at one mean-value k-point, away from Γ, VASP relaxed twelve defect structures with PBEsol, and then, with r²SCAN+rVV10, the best at each charge that the defect held. A relaxation stops, often at its first step in the second functional, once it is predicted to gain under 4 meV more in the first or 8 meV in the second, and that gain is counted. One that runs out of steps may have up to 50 meV left. The size correction (after Kumagai and Oba) uses a static permittivity of 14.4 to 14.7 by axis.", "An electron that might trap itself beside it wasn't sought. Only the nearest neighbours are listed, so longer bonds may be left out.", "The remaining notes are on the crystal's structure and ground state.", "Without spin–orbit coupling, a narrow gap in r²SCAN+rVV10 of a compound of Sb, Te, Hg or Tl can be too wide as well as too narrow.", "With spin–orbit coupling a gap in r²SCAN+rVV10 is usually too narrow, so it needn't be nearer the real one than the gap without."], "structure": {"cell": {"a": 4.519, "c": 19.214}, "sites": [["In", "4e", 0, 0, 0.3365], ["Al", "2a", 0, 0, 0], ["Sb", "2c", 0, 0.5, 0.25], ["Sb", "4f", 0, 0.5, 0.5762]], "relaxed_in": "r²SCAN+rVV10", "starting_structure": "a calculated one, made by putting other elements into a structure from the Materials Project or the Crystallography Open Database and relaxing it with the learned potential PET-OMat"}, "values": {"host_band_gap_eV": 0.94, "stable_charges": [0], "transition_levels": [], "formation_energy_with_fermi_level_at_valence_band_top_eV": {"0": -0.04}, "formation_energy_with_fermi_level_in_mid_gap_eV": -0.04, "growth_for_these_energies": {"favours_the_defect": "most", "chemical_potentials_from_elements_at_0_K_eV": {"In": 0.0, "Al": -0.08}, "in_equilibrium_with": ["the phases into which the crystal would decompose, in its place", "solid InSb from the Materials Project"]}}, "ground_state": {"method": "r²SCAN+rVV10", "program": "our DFT code", "energy_above_hull_meV_per_atom": 8, "magnetic_order": "none"}, "notes_on_the_results": {"notes": ["Aligned by the mean electrostatic potential, HSE06's valence-band top lies 0.15 eV below r²SCAN+rVV10's, and its conduction-band bottom 0.10 eV above r²SCAN+rVV10's, whose gap is 0.69 eV with the supercell's settings. These values leave out spin–orbit coupling, which narrows the ground state's gap by 0.21 eV. Unless it is said below, a deep level stays put while those edges move, so its depth changes by that edge's shift.", "The defect is neutral at every Fermi level, with no level in the gap.", "At a charge of 0, it has 4 Sb at 2.81 Å, where Al had 4 Sb at 2.69 Å.", "These energies put the crystal 8 meV per atom above its competing phases of other formulas, which is within the functional's error, so it is taken as level with them, which narrows the chemical potentials' range or fixes them.", "When neutral it costs about nothing, so it mixes freely with the host."]}, "run_times": {"this_property": ["Our DFT code, r²SCAN single point, 2 runs (6 atoms): 7 s (75 k-points) and 12 s (243 k-points) on 4 vCPUs (AMD EPYC).", "Our DFT code, r²SCAN single point with band energies, 3 runs (6 atoms, 147 k-points): from 7 s (bands at 4 k-points) to 18 s (bands at 65 k-points) on 4 vCPUs (AMD EPYC), summing to 33 s.", "Our DFT code, HSE06 single point (6 atoms, 72 k-points): 26 s on 16 vCPUs (AMD EPYC).", "Our DFT code, r²SCAN DFPT Γ-point phonons, permittivity and Born charges with their ground state (6 atoms, 243 k-points, further k-points of its own for the field's response): 49 s on 16 vCPUs (AMD EPYC).", "pydefect, finite-size charge corrections, 11 runs: 2 to 3 s each on 4 vCPUs (Intel Xeon), summing to 26 s.", "Its runs, timed or not, include those on the perfect crystal, and any on an element, but not those behind its hull of competing phases."]}}